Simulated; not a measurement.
{"formula": "ScGa3N4", "space_group": "Cm", "property": "core-level shift in X-ray photoemission", "of": {"line": "N 1s", "reference": "TiN, in space group 225"}, "method": {"name": "r²SCAN without spin–orbit coupling, with a core electron taken out of one atom in a supercell of 64 atoms, and the valence electrons relaxed (ΔSCF). Our own script subtracts the reference crystal's result", "program": "VASP 6.6.1, with our DFT code and pydefect 0.10.1 for a charged supercell's images", "known_error": "In our tests on 31 lines of mostly covalent crystals with a gap and no oxygen or halogen, it missed the measured shifts by 0.3 eV on average, usually too high, and by about 0.9 in diamond, AlN and ZnS, while in ionic oxides most shifts were about 1 eV too high."}, "notes": ["The hole leaves the supercell charged. The screening part includes a correction of +0.38 eV for its periodic images, with the electrons' permittivity of 5.7 to 5.9 that our DFT code gives in r²SCAN.", "Counted from the valence band's top, as the known error's measurements of such crystals are too, a shift tells as much of that top as of the atom's charge. Counted from the Fermi level, as most spectra are, the line would lie higher by up to that top's real distance from the conduction band. The top is r²SCAN's, whose error differs between kinds of state, so a small shift between two crystals with unlike tops may be the functional's.", "The sites of N are numbered as the structure lists them, and a value without a site is the mean over its atoms.", "A positive shift is a higher binding energy than the reference's. The initial-state part is from the level's depth in the ground state, and the screening part is positive where the hole is screened less well than in the reference. Satellites, vibrations and surfaces are left out.", "The level's depth is from the crystal's own cell, and the screening part from two runs of the supercell with the same settings, with the hole and without. There the hole's atom is a species of its own, and the others may have softer PAW files.", "The reference was calculated at its measured structure.", "The remaining notes are on the crystal's structure and ground state.", "The gap in r²SCAN is typically 20 to 30% too narrow, by our tests."], "values": {"binding_energy_from_the_valence_band_top_eV": 394.94, "binding_energy_shift_eV": -2.23, "initial_state_part_eV": -3.01, "screening_part_eV": 0.78, "binding_energy_from_the_valence_band_top_by_site_eV": {"N1": 394.9, "N2": 395.35, "N3": 394.5, "N4": 395.0}, "binding_energy_shift_by_site_eV": {"N1": -2.27, "N2": -1.82, "N3": -2.67, "N4": -2.17}, "initial_state_part_by_site_eV": {"N1": -3.05, "N2": -2.48, "N3": -3.53, "N4": -2.96}, "screening_part_by_site_eV": {"N1": 0.79, "N2": 0.66, "N3": 0.86, "N4": 0.79}, "counted_from": "the valence band's top", "reference_counted_from": "the Fermi level"}, "structure": {"cell": {"a": 11.922, "b": 3.263, "c": 5.664, "beta": 118.33}, "sites": [["Sc", "2a", 0, 0, 0], ["Ga", "2a", 0.2433, 0, 0.9038], ["Ga", "2a", 0.4974, 0, 0.4916], ["Ga", "2a", 0.7493, 0, 0.4161], ["N", "2a", 0.057, 0, 0.7067], ["N", "2a", 0.3067, 0, 0.3015], ["N", "2a", 0.5645, 0, 0.242], ["N", "2a", 0.8014, 0, 0.8011]], "relaxed_in": "r²SCAN", "starting_structure": "an ordered model of a disordered alloy, made by putting other elements into a structure from the Materials Project or the Crystallography Open Database and relaxing it with the learned potential PET-OMat"}, "ground_state": {"method": "r²SCAN", "program": "our DFT code", "energy_above_hull_meV_per_atom": 135, "magnetic_order": "none"}, "run_times": {"this_property": ["Our DFT code, r²SCAN DFPT permittivity and Born charges with their ground state (8 atoms, 200 k-points, further k-points of its own for the field's response): 13 s on 16 vCPUs (AMD EPYC).", "pydefect, image-charge correction: 1 s on 4 vCPUs (Intel Xeon).", "Its runs, timed or not, include those on its reference."]}}